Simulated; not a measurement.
{"formula": "Ti2AlN", "space_group": "P6_3/mmc", "property": "the elastic constants, and the bulk, shear and Young's moduli", "method": {"name": "small strains, starting from the crystal as relaxed in vdW-DF2", "program": "VASP 6.6.1", "run_in": "vdW-DF2", "as_run": ["VASP strained the relaxed crystal, in vdW-DF2."], "in_general": "The cell is strained slightly along each independent direction, its atoms are relaxed, and the elastic constants are read from the stresses, in the ground state's own method and magnetic order. The moduli are Hill's means for a dense polycrystal at 0 K. They say how a perfect crystal gives at first, and nothing of when it yields or breaks. Our DFT code, VASP or ABINIT gives the forces and stresses, and our own scripts fit the constants to them. Outside our DFT code they also relax the atoms, and they correct VASP's stress for its cutoff."}, "notes": ["VASP strained the relaxed crystal, in vdW-DF2."], "values": {"bulk_modulus_in_GPa": 140, "shear_modulus_in_GPa": 106, "Young's_modulus_in_GPa": 254}, "structure": {"cell": {"a": 3.043, "c": 13.742}, "sites": [["Ti", "4f", "1/3", "2/3", 0.5866], ["Al", "2c", "1/3", "2/3", 0.25], ["N", "2a", 0, 0, 0]], "relaxed_in": "vdW-DF2", "starting_structure": "a calculated one from the Materials Project"}, "notes_on_the_results": {"notes": ["Elastic constants in GPa (atoms relaxed under strains of about 2%, x along a and y in the plane of a and b): C₁₁ = 275, C₁₂ = 59.8, C₁₃ = 82.7, C₃₃ = 264, C₄₄ = 115.", "A polycrystal, by Hill's mean: bulk modulus 140 GPa, shear modulus 106 GPa, Young's modulus 254 GPa, Poisson's ratio 0.20."]}, "run_times": {"this_calculation": ["The learned potential PET-OMat, finite-difference Hessian to precondition DFT's relaxation, 4 runs (8 atoms): 10 to 12 s each on 4 vCPUs (AMD EPYC), summing to 42 s.", "VASP, vdW-DF2 relaxation in a fixed cell for the elastic constants, 4 runs (8 atoms, 2,420 k-points, 3 steps): 5.6 to 41 min each on 16 vCPUs, summing to 76 min.", "Together these used 20 vCPU-hours."]}}